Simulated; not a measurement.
{"formula": "Li4ZnRuO6", "space_group": "C2", "property": "relaxed structure and formation energy", "method": {"name": "r²SCAN", "program": "dft", "known_error": "On oxides and halides in our tests, it missed measured formation enthalpies by 0.07 eV per atom and volumes by 1% on average. Its competing phases and elements may have used any of our builds. Put on one zero, their energies agreed within 0.13 meV per atom in nine of ten, but about one magnetic run in fifty ended in another state."}, "notes": ["A learned potential took the relaxation's first steps, and DFT finished it. No distortion of lower symmetry was looked for, except any that an order of spins or orbitals brings, so the crystal may be unstable against one.", "The hull is built from a list of measured and predicted phases of these elements, in the same method. Most of those were relaxed by a learned potential and then loosely by DFT, which in a few left the potential's cell as it was.", "In our tests the cohesive energies of 22 transition metals missed by 0.4 eV per atom on average, and a compound carries its elements' errors in proportion.", "A label such as Li1 counts that element's sites, in the structure's order.", "The formation energy is relative to bcc Li, hcp Zn, hcp Ru and O₂ molecules.", "Our list of phases has no other structure of this formula, so none was compared.", "Without a U, r²SCAN can turn an insulating oxide or halide with moments into a metal.", "The calculation leaves out spin–orbit coupling, which is strong on Ru, and can change or remove the moments, and with them the order and any gap.", "r²SCAN can give a metal moments that are too large, or that the real one lacks, and can choose the wrong order."], "caution": "Some of these results are doubtful; see the notes after them.", "structure": {"cell": {"a": 5.114, "b": 8.8, "c": 5.05, "beta": 110.4}, "sites": [["Li", "2a", 0, 0, 0], ["Li", "2a", 0, 0.3178, 0], ["Li", "2a", 0, 0.6678, 0], ["Li", "2b", 0, 0.163, 0.5], ["Zn", "2b", 0, 0.8248, 0.5], ["Ru", "2b", 0, 0.4926, 0.5], ["O", "4c", 0.2346, 0.492, 0.2772], ["O", "4c", 0.2307, 0.6532, 0.7382], ["O", "4c", 0.2361, 0.341, 0.7407]], "relaxed_in": "r²SCAN", "before_relaxation": {"source": "a calculated one from the Open Quantum Materials Database", "space_group": "C2", "cell": {"a": 5.132, "b": 8.854, "c": 5.047, "beta": 110.3}, "sites": [["Li", "2a", 0, 0, 0], ["Li", "2a", 0, 0.3215, 0], ["Li", "2a", 0, 0.6646, 0], ["Li", "2b", 0, 0.1626, 0.5], ["Zn", "2b", 0, 0.8279, 0.5], ["Ru", "2b", 0, 0.4948, 0.5], ["O", "4c", 0.2327, 0.4944, 0.2668], ["O", "4c", 0.2342, 0.6531, 0.7401], ["O", "4c", 0.2376, 0.3402, 0.7403]]}}, "values": {"formation_energy_eV_per_atom": -1.712, "energy_above_hull_meV_per_atom": 32, "cohesive_energy_eV_per_atom": 4.31, "band_gap_eV": 0.0, "states_at_fermi_level_per_eV_per_atom": 0.23, "unenhanced_sommerfeld_coefficient_mJ_per_K2_per_mol_of_atoms": 0.53, "density_g_per_cm3": 4.52, "volume_Å3_per_atom": 8.88, "magnetic_order": "antiferromagnetic", "kind_of_order_is_decided_in_this_method": true, "net_moment_μB_per_formula_unit": 0.0, "dimensions_of_bonding": 3, "is_polar": true, "nearest_neighbours_Å": {"Ru–O": 1.91, "Zn–O": 2.03, "Li–O": 2.05}, "neighbours": {"Li1, Li2 and Li3": "6 O at 2.05 to 2.27 Å [LiO₆ octahedron, uneven bonds, angles 80 to 98°]", "Li4": "6 O (2 at 2.08, 2 at 2.09 and 2 at 2.12 Å) [LiO₆ octahedron, angles 81 to 95°]", "Zn": "6 O (2 at 2.03, 2 at 2.05 and 2 at 2.11 Å) [ZnO₆ octahedron, angles 80 to 94°]", "Ru": "6 O (2 at 1.91, 2 at 1.92 and 2 at 1.96 Å) [RuO₆ octahedron]", "O1, O2 and O3": "1 Ru at 1.91 to 1.96 Å, 1 Zn at 2.03 to 2.11 Å and 4 Li at 2.05 to 2.27 Å"}, "shortest_distances_of_other_pairs_Å": {"Li–Li": 2.8, "Li–Zn": 2.88, "Li–Ru": 2.9, "Zn–Ru": 2.92}, "lowest_mixture_of_other_formulas": [{"formula": "Li4RuO5", "space_group": "C2/c", "share_of_atoms": 0.833, "formation_energy_eV_per_atom": -1.766, "structure_is_from": "OQMD"}, {"formula": "ZnO", "space_group": "P6_3mc", "share_of_atoms": 0.167, "formation_energy_eV_per_atom": -1.636, "structure_is_from": "the Materials Project"}], "energy_above_that_mixture_meV_per_atom": 32}, "notes_on_the_results": {"notes": ["The states at the Fermi level are averaged over about 0.1 eV. Its bands overlap so little that this average may be what gives it most of them, so they and the Sommerfeld coefficient are only rough.", "Through their 6 O, Li1 to Li3 each share edges with 8 Li, 2 Zn and 2 Ru, and corners with 2 Li (Li–O–Li 170 to 174°), 2 Zn and 2 Ru. Through its 6 O, Li4 shares edges with 6 Li, 3 Zn and 3 Ru, and corners with 6 Li (Li–O–Li 170 to 174°). Through its 6 O, Zn shares edges with 9 Li and 3 Ru, and corners with 6 Li. Through its 6 O, Ru shares edges with 9 Li and 3 Zn, and corners with 6 Li.", "Any gap is under 0.05 eV, as the valence and conduction bands touch or nearly do. They are at most 0.03 eV apart."]}, "run_times": {"relaxation_and_ground_state": ["The learned potential PET-MAD, first guess at the structure, which DFT may not use (12 atoms): 7 s on 4 vCPUs (AMD EPYC).", "r²SCAN single point, 2 runs (12 atoms): 10 s (294 k-points, light settings) and 20 s (100 k-points, spin-polarised) on 4 vCPUs (Intel Xeon).", "r²SCAN single point, 14 runs (spin-polarised): from 8 s (12 atoms, 288 k-points, light settings) to 52 s (24 atoms, 432 k-points) on 16 vCPUs (Intel Xeon), summing to 4.8 min.", "r²SCAN relaxation, 3 runs (spin-polarised, 7 steps): from 17 s (12 atoms, 360 k-points) to 35 s (24 atoms, 180 k-points) on 16 vCPUs (Intel Xeon), summing to 84 s.", "r²SCAN single point with band energies, 2 runs (24 atoms, 432 k-points, spin-polarised): 56 s (bands at 45 k-points) and 3.2 min (bands at 320 k-points) on 16 vCPUs (Intel Xeon).", "Together these used 2.8 vCPU-hours."]}}